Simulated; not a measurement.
{"formula": "La2Rh2Sn", "space_group": "Immm", "property": "plasma frequency and Fermi velocity", "method": {"name": "r²SCAN", "program": "The DFT code and BoltzTraP2 26.3.1", "known_error": "In our tests on 28 metals, its plasma frequencies missed the measured ones by 13% in the median and were mostly too high, most of all in the magnets Fe and FeSn, at 1.7 and 2.6 times the measured."}, "notes": ["BoltzTraP2 interpolated the bands from 724 irreducible k-points. The sums over the Fermi surface are at 300 K, without spin–orbit coupling. The plasma frequency is Drude's, unscreened. All electrons are taken to have one mean free path λ, which isn't calculated. Correlations that make electrons heavier are left out."], "caution": "The crystal's structure or ground state is in some doubt; see the notes after the results.", "structure": {"cell": {"a": 4.54, "b": 5.965, "c": 8.665}, "sites": [["La", "4i", 0, 0, 0.2946], ["Rh", "4g", 0, 0.2661, 0], ["Sn", "2b", 0, 0.5, 0.5]], "relaxed_in": "r²SCAN", "starting_structure": "a calculated one from the Alexandria database"}, "values": {"plasma_frequency_eV": 3.82, "rms_fermi_velocity_1e5_m_per_s": 3.98, "resistivity_times_mean_free_path_1e-16_ohm_m2": 14.6, "lowest_plasma_frequency_eV": 2.95, "highest_plasma_frequency_eV": 4.8, "resistivity_times_mean_free_path_along_best_axis_1e-16_ohm_m2": 10.1, "resistivity_times_mean_free_path_along_worst_axis_1e-16_ohm_m2": 21.4}, "ground_state": {"method": "r²SCAN", "program": "dft", "energy_above_hull_meV_per_atom": 36, "magnetic_order": "none"}, "notes_on_the_results": {"notes": ["The plasma frequency is 4.80 eV along a, 3.46 along b and 2.95 along c, with a root mean square of 3.82. On their own k-mesh, these sums have 0.83 states per eV and atom at the Fermi level.", "The resistivity times λ is 10.1 × 10⁻¹⁶ Ω m² along a, 16.7 along b and 21.4 along c, with a harmonic mean of 14.6.", "The remaining notes are on the crystal's structure and ground state.", "Another structure of this formula, one from Alexandria in space group C2/c, lies 30 meV per atom below the crystal."]}, "run_times": {"this_property": ["r²SCAN single point with band energies, 2 runs (5 atoms, 576 k-points): 12 s (bands at 283 k-points) and 18 s (bands at 110 k-points) on 4 vCPUs.", "r²SCAN single point with band energies, 3 runs (5 atoms, 576 k-points): from 6 s (bands at 320 k-points) to 42 s (bands at 724 k-points) on 16 vCPUs, summing to 68 s.", "BoltzTraP2, band interpolation and Boltzmann transport, 3 runs (5 atoms, 4 bands): from 4 s (110 irreducible k-points) to 8 s (724 irreducible k-points) on 4 vCPUs (AMD EPYC), summing to 17 s.", "Together these used 21 vCPU-minutes."]}}